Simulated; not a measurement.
{"series": "The resistance of the Σ3 (11 11 -4)/(1 1 16)[1-10] asymmetric tilt boundary in cubic conductors", "what_changes": "the conductor, and with it any crystal structure and the boundary's lowest form, such as which element lies on its plane", "about": "These values are gathered from the members' own records, and the series may have further members that aren't given here. A pair of members is compared in the methods that have both. The methods disagree on it if two put it in opposite orders, each by more than any stated margin, and it's otherwise too close to tell if one is within that margin. Signs are counted likewise. A percentage is null where the mean size is within the margin. Agreement between methods doesn't show that they're right.", "quantities": [{"quantity": "the specific resistance at 300 K, in fΩ m²", "methods_and_checks": [{"for": ["Mo (bcc)"], "about": "Landauer transmission from plane-wave DFT, in r²SCAN, PBEsol and LAK (the meta-GGA of Lebeda, Aschebrock and Kümmel), across one flat, ordered boundary that r²SCAN relaxed from potentials' proposals. The resistance leaves out the perfect crystals' ballistic one. This method missed its lab check. As a share of what measured polycrystals show for each boundary crossed, which is itself uncertain by up to twofold, the median resistance of clean coincidence boundaries was about 90% in Al, 20% in Cu and 20% in Ni. Against less certain measurements it was about 50% in Au and 80% in Mo. Aluminium's coherent twin resisted 9 times as much as in its one measurement, in each of two programs. Earlier studies by this method missed too, as real boundaries in bulk metals resisted more than the calculated ones."}, {"for": ["W (bcc)"], "about": "Landauer transmission from plane-wave DFT, in r²SCAN, PBEsol, LAK (the meta-GGA of Lebeda, Aschebrock and Kümmel) and PBEsol+SOC (with spin–orbit coupling), across one flat, ordered boundary that r²SCAN relaxed from potentials' proposals. The resistance leaves out the perfect crystals' ballistic one. This method missed its lab check. As a share of what measured polycrystals show for each boundary crossed, which is itself uncertain by up to twofold, the median resistance of clean coincidence boundaries was about 90% in Al, 20% in Cu and 20% in Ni. Against less certain measurements it was about 50% in Au and 80% in Mo. Aluminium's coherent twin resisted 9 times as much as in its one measurement, in each of two programs. Earlier studies by this method missed too, as real boundaries in bulk metals resisted more than the calculated ones."}], "members": [{"member": "Mo (bcc)", "note": "In the transmission's longer slab r²SCAN leaves a force of 0.15 eV/Å on a relaxed atom.", "r²SCAN": 0.911, "PBEsol": 0.883, "LAK": 0.955}, {"member": "W (bcc)", "note": "In the transmission's longer slab r²SCAN leaves a force of 0.11 eV/Å on a relaxed atom.", "r²SCAN": 1.67, "PBEsol": 1.5, "LAK": 2.04, "PBEsol+SOC": 1.76}], "agreement": {"margin": 0.02, "all methods": {"on_each_member's_sign": {"agree": 2, "disagree": 0}, "on_each_pair's_order": {"agree": 1, "disagree": 0}}, "PBEsol against r²SCAN": {"on_each_member's_sign": {"agree": 2, "disagree": 0}, "on_each_pair's_order": {"agree": 1, "disagree": 0}, "mean_difference": -0.099, "mean_absolute_difference_as_percent_of_the_mean_size": 7.7, "mean_absolute_difference_in_changes_between_members_as_percent_of_their_mean_size": 18.7}, "LAK against r²SCAN": {"on_each_member's_sign": {"agree": 2, "disagree": 0}, "on_each_pair's_order": {"agree": 1, "disagree": 0}, "mean_difference": 0.207, "mean_absolute_difference_as_percent_of_the_mean_size": 16.0, "mean_absolute_difference_in_changes_between_members_as_percent_of_their_mean_size": 43.0}}}]}